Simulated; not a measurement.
{"formula": "Np2O3Cl4", "space_group": "P-1", "property": "relaxed structure and formation energy", "method": {"name": "r²SCAN+rVV10", "program": "dft", "known_error": "On compounds of Pa to Cm in our tests, with or without rVV10, it missed over 50 measured formation enthalpies by 0.07 to 0.08 eV per atom and 147 volumes by 2.2% on average."}, "notes": ["A learned potential took the relaxation's first steps, and DFT finished it. No distortion of lower symmetry was looked for, except any that an order of spins or orbitals brings, so the crystal may be unstable against one.", "The values with spin–orbit coupling rest on a further run, with no atom moved and the spins started along c. All the others leave it out. With Pa to Cm we haven't tested the coupling's effect on the formation energy against measurement, and it can differ much between functionals and between programs.", "The hull is built from a list of measured and predicted phases of these elements, in the same method. Most of those were relaxed by a learned potential and then loosely by DFT, which in a few left the potential's cell as it was.", "In our tests the cohesive energies of Th to Cm missed by up to 1 eV per atom.", "A label such as O1 counts that element's sites, in the structure's order.", "The formation energy is relative to α-Np, O₂ molecules and Cl₂ molecules.", "Our list of phases has no other structure of this formula, so none was compared.", "A partly filled 5f shell has several states in r²SCAN, and a calculation can end in one that is up to 0.1 eV per atom above the lowest, with another gap and another ranking of the magnetic orders.", "The moments on neptunium are the spins alone, without the orbital moment, which opposes the spin and is usually as large or larger. The real moments on neptunium, and their order, may be quite different, or they may vanish.", "Neptunium has no stable isotope, so this crystal is radioactive.", "Its gap is called direct or indirect in the zone of the magnetic cell, which is twice as large as the crystal's primitive cell and folds its bands. r²SCAN puts the filled 5f levels of neptunium too high and the empty ones too low, so the real gap may be much wider than r²SCAN's, as it was by 1.5 to 2 eV in our tests of three dioxides.", "With spin–orbit coupling a gap in r²SCAN+rVV10 is usually too narrow, so it needn't be nearer the real one than the gap without.", "r²SCAN+rVV10 can choose the wrong magnetic order, or give one to a crystal that really has none."], "caution": "Some of these results are doubtful; see the notes after them.", "values": {"formation_energy_eV_per_atom": -2.519, "energy_above_hull_meV_per_atom": 61, "cohesive_energy_eV_per_atom": 5.14, "band_gap_eV": 1.1, "gap_is_direct": false, "least_direct_gap_eV": 1.13, "density_g_per_cm3": 5.8, "volume_Å3_per_atom": 21.1, "magnetic_order": "antiferromagnetic", "kind_of_order_is_decided_in_this_method": true, "net_moment_μB_per_formula_unit": 0.0, "formation_energy_with_spin_orbit_eV_per_atom": -2.549, "band_gap_with_spin_orbit_eV": 0.81, "dimensions_of_bonding": 3, "is_polar": false, "nearest_neighbours_Å": {"Np–O": 2.0, "Np–Cl": 2.72}, "neighbours": {"Np": "3 O (1 at 2.00, 1 at 2.06 and 1 at 2.07 Å) and 4 Cl (2 at 2.72, 1 at 2.73 and 1 at 2.82 Å)", "O1": "2 Np at 2.06 Å (180° apart)", "O2": "2 Np at 2.00 and 2.07 Å (167° apart)", "Cl1": "2 Np at 2.72 and 2.73 Å (107° apart)", "Cl2": "2 Np at 2.72 and 2.82 Å (111° apart)"}, "lowest_mixture_of_other_formulas": [{"formula": "NpO2Cl2", "space_group": "Pnma", "share_of_atoms": 0.556, "formation_energy_eV_per_atom": -2.423, "structure_is_by_analogy": true}, {"formula": "NpOCl2", "space_group": "Pbam", "share_of_atoms": 0.444, "formation_energy_eV_per_atom": -2.778, "structure_is_by_analogy": true}], "energy_above_that_mixture_meV_per_atom": 61}, "structure": {"cell": {"a": 4.044, "b": 7.304, "c": 6.826, "alpha": 108.06, "beta": 82.89, "gamma": 95.24}, "sites": [["Np", "2i", 0.0265, 0.1931, 0.8324], ["O", "1a", 0, 0, 0], ["O", "2i", 0.4826, 0.7792, 0.1408], ["Cl", "2i", 0.0502, 0.5503, 0.7818], ["Cl", "2i", 0.2409, 0.1549, 0.4283]], "relaxed_in": "r²SCAN+rVV10", "before_relaxation": {"source": "a calculated one from the Alexandria database", "space_group": "P-1", "cell": {"a": 4.108, "b": 7.573, "c": 8.545, "alpha": 80.47, "beta": 78.18, "gamma": 89.98}, "sites": [["Np", "2i", 0.0435, 0.2669, 0.8987], ["O", "1a", 0, 0, 0], ["O", "2i", 0.4585, 0.7264, 0.097], ["Cl", "2i", 0.0834, 0.6287, 0.8061], ["Cl", "2i", 0.1661, 0.2111, 0.6134]]}}, "notes_on_the_results": {"notes": ["The crystal's relaxation moved far from the starting structure.", "Through its 3 O and 4 Cl, Np shares edges with 2 Np, and corners with 3 Np.", "The crystal's strongest bonds, judged by their lengths, formed layers before its relaxation, and now form a three-dimensional network. A bond that joins them, Np–Cl, has shortened from 5.81 to 2.72 Å."]}, "run_times": {"relaxation_and_ground_state": ["The learned potential PET-OMat, first guess at the structure, which DFT may not use (9 atoms): 8 s on 4 vCPUs (AMD EPYC).", "r²SCAN+rVV10 single point, 57 runs (spin-polarised): from 20 s (18 atoms, 36 k-points, light settings) to 4.5 min (9 atoms, 48 k-points) on 16 vCPUs, summing to 75 min.", "r²SCAN+rVV10 single point (9 atoms, 72 k-points, light settings): 40 s on 4 vCPUs (Intel Xeon).", "r²SCAN+rVV10 relaxation, unconverged (9 atoms, 84 k-points, spin-polarised, 30 steps): 17 min on 16 vCPUs (Intel Xeon).", "r²SCAN+rVV10 relaxation, 2 runs (9 atoms, 112 k-points, spin-polarised): 87 s (2 steps) and 8.8 min (18 steps) on 16 vCPUs (Intel Xeon).", "r²SCAN+rVV10 single point with band energies, 4 runs (18 atoms, spin-polarised): from 55 s (120 k-points, bands at 59 k-points) to 2.6 min (120 k-points, bands at 125 k-points) on 16 vCPUs, summing to 7.2 min.", "r²SCAN+rVV10+SOC single point with band energies, 2 runs (18 atoms, 3×3×3 k-mesh): 8.0 min (bands at 13 k-points) and 43 min (with a search for the band edges over many further k-points) on 16 vCPUs (Intel Xeon).", "Together these used 43 vCPU-hours."]}}